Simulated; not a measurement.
{"formula": "Y6Zn5Si", "space_group": "Cmmm", "property": "electric field gradients and quadrupole couplings", "method": {"name": "r²SCAN", "program": "dft", "known_error": "In our tests on 74 crystals, 83 quadrupole couplings of various elements lay typically 10% from the measured ones, and within 25% four times in five, though small ones can be far off."}, "notes": ["The gradients are for atoms at rest. Vzz is the tensor's principal value of largest size. A coupling is the size of eQVzz/h, for the isotope's tabulated quadrupole moment Q (Stone, IAEA, INDC(NDS)-0833, 2021). A site's number counts its element's sites in the structure's order."], "caution": "Some of these results are doubtful; see the notes after them.", "structure": {"cell": {"a": 5.016, "b": 15.139, "c": 7.073}, "sites": [["Y", "4k", 0, 0, 0.2553], ["Y", "8n", 0, 0.3355, 0.2503], ["Zn", "2b", 0.5, 0, 0], ["Zn", "4i", 0, 0.1675, 0], ["Zn", "4j", 0, 0.1776, 0.5], ["Si", "2c", 0.5, 0, 0.5]], "relaxed_in": "r²SCAN", "starting_structure": "a guess, made by putting other elements into a known structure and scaling its cell"}, "values": {"sites": {"Y1": {"Vzz_1e21_V_per_m2": -0.43, "asymmetry": 0.3}, "Y2": {"Vzz_1e21_V_per_m2": 0.58, "asymmetry": 0.85}, "Zn1": {"Vzz_1e21_V_per_m2": 3.05, "asymmetry": 0.26, "Vzz_axis": "along c", "isotope": "67Zn", "quadrupole_coupling_size_MHz": 8.98, "highest_NQR_line_MHz": 2.66}, "Zn2": {"Vzz_1e21_V_per_m2": -0.34, "asymmetry": 0.0, "Vzz_axis": "along b", "isotope": "67Zn", "quadrupole_coupling_size_MHz": 1.01, "highest_NQR_line_MHz": 0.303}, "Zn3": {"Vzz_1e21_V_per_m2": 1.03, "asymmetry": 0.87, "Vzz_axis": "along b", "isotope": "67Zn", "quadrupole_coupling_size_MHz": 3.04, "highest_NQR_line_MHz": 0.821}, "Si": {"Vzz_1e21_V_per_m2": 0.6, "asymmetry": 0.31}}}, "ground_state": {"method": "r²SCAN", "program": "dft", "energy_above_hull_meV_per_atom": 42, "magnetic_order": "none"}, "notes_on_the_results": {"notes": ["At Y1, Y2 and Si, a coarser mesh of k-points may change the gradient by up to a quarter, or by 0.04 × 10²¹ V/m² where it is small.", "Where the asymmetry is near 1, Vzz's sign and axis say little."]}, "run_times": {"this_property": ["r²SCAN single point with electric field gradients (12 atoms, 756 k-points): 27 s on 16 vCPUs (AMD EPYC).", "r²SCAN single point with electric field gradients (12 atoms, 320 k-points): 26 s on 4 vCPUs (AMD EPYC).", "Together these used 8.9 vCPU-minutes."]}}